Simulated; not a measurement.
{"formula": "CoPt3O6", "space_group": "Cmmm", "property": "infrared spectrum", "method": {"name": "r²SCAN+U (U = 2.3 eV on Co), from the harmonic vibrations at Γ and the Born charges, with those charges from Berry phases, and with the electronic permittivity in PBEsol+U (U = 3.32 eV on Co)", "program": "dft", "known_error": "In our tests of r²SCAN on 200 measured infrared and Raman lines of 41 crystals, half of the frequencies were within 1.6% and nine in ten within 7%, soft ones worst, but no intensity was compared with a measurement; none of those tests was on a magnet."}, "notes": ["By symmetry, the optical modes are 3Ag + 3B1g + B2g + 2B3g, seen in Raman spectra alone; 4B1u + 6B2u + 6B3u, seen in infrared spectra alone; and 2Au, seen in neither.", "Only a few kinds of bond are examined in naming a mode's motion, so it may also stretch others.", "The lines are at their harmonic, transverse frequencies. Stability away from Γ wasn't calculated. Intensities are areas, averaged over directions and for a mole of the formula as it's written. A relative one has the largest as 100, and is null where symmetry forbids the line. Brackets give the direction of the field that is absorbed. Only the main shares of the kinetic energy are given.", "The values leave out spin–orbit coupling.", "The remaining notes are on the crystal's structure and ground state.", "In our tests on oxides, the gap in r²SCAN with a U missed measured ones by 0.5 eV on average, and was about as often too wide as too narrow.", "r²SCAN+U can choose the wrong magnetic order, or give one to a crystal that really has none."], "caution": "Some of these results are doubtful; see the notes after them.", "structure": {"cell": {"a": 7.067, "b": 9.928, "c": 3.187}, "sites": [["Co", "2a", 0, 0, 0], ["Pt", "2b", 0.5, 0, 0], ["Pt", "4f", 0.25, 0.25, 0.5], ["O", "4j", 0, 0.1482, 0.5], ["O", "8p", 0.2133, 0.3725, 0]], "relaxed_in": "r²SCAN+U (U = 2.3 eV on Co)", "starting_structure": "a calculated one from the Materials Project"}, "values": {"infrared_active_lines": 16, "strongest_line_cm-1": 635, "its_intensity_km_per_mol": 1586, "total_intensity_km_per_mol": 3736, "highest_polar_longitudinal_frequency_cm-1": 734, "lines": [{"frequency_cm-1": 111, "symmetry": "B3u (∥ a)", "relative_intensity": 3, "raman_active": false, "kinetic_energy": "Co 81%, Pt 18%"}, {"frequency_cm-1": 134, "symmetry": "Au", "relative_intensity": null, "raman_active": false, "kinetic_energy": "Pt 92%"}, {"frequency_cm-1": 138, "symmetry": "B2u (∥ b)", "relative_intensity": 5, "raman_active": false, "kinetic_energy": "Pt 61%, Co 35%"}, {"frequency_cm-1": 139, "symmetry": "B1u (∥ c)", "relative_intensity": 6, "raman_active": false, "kinetic_energy": "Pt 84%"}, {"frequency_cm-1": 166, "symmetry": "B3u (∥ a)", "relative_intensity": 0, "raman_active": false, "kinetic_energy": "Pt 86%"}, {"frequency_cm-1": 177, "symmetry": "B1u (∥ c)", "relative_intensity": 0, "raman_active": false, "kinetic_energy": "Co 73%, Pt 25%"}, {"frequency_cm-1": 208, "symmetry": "B3u (∥ a)", "relative_intensity": 0, "raman_active": false, "kinetic_energy": "Pt 91%"}, {"frequency_cm-1": 221, "symmetry": "B2u (∥ b)", "relative_intensity": 4, "raman_active": false, "kinetic_energy": "Co 50%, Pt 44%"}, {"frequency_cm-1": 243, "symmetry": "B2u (∥ b)", "relative_intensity": 2, "raman_active": false, "kinetic_energy": "Pt 93%"}, {"frequency_cm-1": 311, "symmetry": "B1g", "relative_intensity": null, "raman_active": true, "kinetic_energy": "O 100%"}, {"frequency_cm-1": 321, "symmetry": "B3g", "relative_intensity": null, "raman_active": true, "kinetic_energy": "O 100%"}, {"frequency_cm-1": 373, "symmetry": "Ag", "relative_intensity": null, "raman_active": true, "kinetic_energy": "O 100%"}, {"frequency_cm-1": 436, "symmetry": "B2u (∥ b)", "relative_intensity": 2, "raman_active": false, "kinetic_energy": "O 98%"}, {"frequency_cm-1": 438, "symmetry": "B1u (∥ c)", "relative_intensity": 10, "raman_active": false, "kinetic_energy": "O 91%"}, {"frequency_cm-1": 490, "symmetry": "Ag", "relative_intensity": null, "raman_active": true, "kinetic_energy": "O 100%"}, {"frequency_cm-1": 528, "symmetry": "B3u (∥ a)", "relative_intensity": 9, "raman_active": false, "kinetic_energy": "O 86%"}, {"frequency_cm-1": 539, "symmetry": "B2u (∥ b)", "relative_intensity": 16, "raman_active": false, "kinetic_energy": "O 85%"}, {"frequency_cm-1": 547, "symmetry": "B3g", "relative_intensity": null, "raman_active": true, "kinetic_energy": "O 100%", "motion": "stretches Pt–O"}, {"frequency_cm-1": 559, "symmetry": "B2g", "relative_intensity": null, "raman_active": true, "kinetic_energy": "O 100%", "motion": "stretches Pt–O"}, {"frequency_cm-1": 626, "symmetry": "Au", "relative_intensity": null, "raman_active": false, "kinetic_energy": "O 92%", "motion": "stretches Pt–O"}, {"frequency_cm-1": 627, "symmetry": "B3u (∥ a)", "relative_intensity": 57, "raman_active": false, "kinetic_energy": "O 95%", "motion": "stretches Pt–O"}, {"frequency_cm-1": 630, "symmetry": "B1g", "relative_intensity": null, "raman_active": true, "kinetic_energy": "O 100%", "motion": "stretches Pt–O"}, {"frequency_cm-1": 635, "symmetry": "B1u (∥ c)", "relative_intensity": 100, "raman_active": false, "kinetic_energy": "O 91%", "motion": "stretches Pt–O"}, {"frequency_cm-1": 704, "symmetry": "B2u (∥ b)", "relative_intensity": 18, "raman_active": false, "kinetic_energy": "O 93%", "motion": "stretches Pt–O"}, {"frequency_cm-1": 708, "symmetry": "B1g", "relative_intensity": null, "raman_active": true, "kinetic_energy": "O 100%", "motion": "stretches Pt–O"}, {"frequency_cm-1": 732, "symmetry": "B3u (∥ a)", "relative_intensity": 4, "raman_active": false, "kinetic_energy": "O 93%", "motion": "stretches Pt–O"}, {"frequency_cm-1": 737, "symmetry": "Ag", "relative_intensity": null, "raman_active": true, "kinetic_energy": "O 100%", "motion": "stretches Pt–O"}]}, "ground_state": {"method": "r²SCAN+U", "program": "dft", "energy_above_hull_meV_per_atom": 0, "magnetic_order": "antiferromagnetic"}, "notes_on_the_results": {"notes": ["HSE06 gave no electronic permittivity. The response to a field didn't converge with the k-points of our usual mesh, and no finer one was run. So PBEsol stood in for HSE06, with a U of 3.32 eV on Co. In our tests PBEsol+U's value was 8 to 34% above HSE06's in seven magnets, and 81% in one with a narrow gap, so it doesn't compare well with another crystal's in HSE06.", "The Born charges, as means over directions and each element's atoms, are 2.32 for Co, 2.12 for Pt and −1.45 for O. A line's dipole needn't follow from the mean Born charges, since their principal values run from 1.88 to 3.17 for Co, from −1.31 to 5.29 for Pt and from −2.67 to −0.40 for O."]}, "run_times": {"this_property": ["r²SCAN+U finite-difference Γ-point phonons with their ground state (20 atoms, 192 k-points, spin-polarised): 28 min on 16 vCPUs (AMD EPYC).", "r²SCAN+U single point with Berry-phase polarisation, 14 runs (20 atoms, 6×6×6 k-mesh, spin-polarised): 2.0 to 5.0 min each on 16 vCPUs, summing to 44 min.", "HSE06 single point (20 atoms, 45 k-points, spin-polarised): 3.3 min on 16 vCPUs (AMD EPYC).", "HSE06 DFPT permittivity and Born charges with their ground state (20 atoms, 45 k-points, spin-polarised): 40 min on 32 vCPUs (AMD EPYC).", "PBEsol+U single point, 4 runs (20 atoms, spin-polarised): from 6 s (3×3×3 k-mesh, light settings) to 15 s (48 k-points) on 4 vCPUs (AMD EPYC), summing to 40 s.", "PBEsol+U single point (20 atoms, 192 k-points, spin-polarised): 15 s on 16 vCPUs (AMD EPYC).", "PBEsol+U search for the lowest filling of the orbitals, 2 runs (20 atoms, 16 k-points, spin-polarised, light settings): 7 to 34 s each on 4 vCPUs (AMD EPYC).", "PBEsol+U single point with band energies, 2 runs (20 atoms, 192 k-points, spin-polarised): 14 s (bands at 21 k-points) and 20 s (bands at 103 k-points) on 16 vCPUs (AMD EPYC).", "PBEsol+U DFPT permittivity and Born charges with their ground state (20 atoms, 192 k-points, 8×8×8 k-mesh for the field's response in a reduced basis, spin-polarised): 9.0 min on 32 vCPUs (AMD EPYC).", "Together these used 46 vCPU-hours."]}}